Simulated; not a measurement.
{"formula": "TaNi15Zn4", "space_group": "P4/mmm", "property": "orbital make-up of the electronic states", "method": {"name": "r²SCAN, with Löwdin's projections of the states", "program": "our DFT code", "known_error": "In our tests on 61 crystals, our DFT code and VASP agreed within 0.05 eV on a centre and 1 point on a share nine times in ten, but another choice of orbitals often changes a share by 10 to 60% of itself, and typically moves a centre by 0.1 eV, or by 0.3 for an early metal's d and 0.7 for a metal's p."}, "notes": ["Our DFT code projects the states on free atoms' orbitals, made orthogonal by Löwdin's method, and our own script averages over energy, so counts and shares are approximate.", "A shell's centre is the mean energy of the middle 80% of its filled states, over all its element's atoms, and its marks are the means around their 10% and 90% points. Its count includes its share of the bonds, so a formally empty shell has one too.", "In our tests against measurement (in arXiv:1505.05245 and arXiv:2007.11150), r²SCAN put the d states of Zn and Cd 1.6 to 3.2 eV too high.", "Energies are from the Fermi level, and states are counted down to −12 eV, or −17 for Ta 5d and Zn 3d. A shell may have gaps between its marks, so its centre is a mean and needn't be a level. Weight in a distant band can pull a mark far out, and the centre too.", "Densities of states are of both spins, and are converged to about 5%, except beside narrow peaks and in dips. Those at the Fermi level are averaged over about 0.1 eV, so beside a steep edge they take in its tail.", "The rest of the states lies in shells that aren't named, such as most elements' outer s, or in no orbital, as between the atoms. Most metals' empty p shells aren't projected on, so their neighbours' counts and shares take in part of that weight.", "These states are calculated without spin–orbit coupling, which would split Ta 5d.", "The remaining notes are on the crystal's structure and ground state.", "r²SCAN can give a metal moments that are too large, or that the real one lacks, and can choose the wrong order."], "caution": "The crystal's structure or ground state is in some doubt; see the notes after the results.", "values": {"filled_shells": {"Ta 5d": {"electrons_per_atom": 4.2, "centre_eV": -3.58, "lower_mark_eV": -5.4, "upper_mark_eV": -1.2}, "Ni 3d": {"electrons_per_atom": 8.9, "centre_eV": -1.95, "lower_mark_eV": -3.7, "upper_mark_eV": -0.6}, "Zn 3d": {"electrons_per_atom": 10.0, "centre_eV": -7.24, "lower_mark_eV": -7.5, "upper_mark_eV": -6.5}}, "states_at_the_fermi_level_per_eV_per_atom": 0.55, "mean_states_per_eV_per_atom_in_ranges_from_the_fermi_level": {"−1.5 to 0 eV": 1.9, "−0.3 to 0 eV": 0.68, "0 to 0.3 eV": 0.58, "0 to 1.5 eV": 0.48}, "shares_at_the_fermi_level_percent": {"Ni 3d": 79, "Ta 5d": 2, "Zn 3d": 1, "the rest": 18}, "states_at_the_fermi_level_per_eV_per_atom_of_its_element": {"Ta 5d": 0.27, "Ni 3d": 0.58, "Zn 3d": 0.018}}, "structure": {"cell": {"a": 3.567, "c": 17.621}, "sites": [["Ta", "1a", 0, 0, 0], ["Ni", "1c", 0.5, 0.5, 0], ["Ni", "2e", 0, 0.5, 0.5], ["Ni", "2h", 0.5, 0.5, 0.203], ["Ni", "2h", 0.5, 0.5, 0.4012], ["Ni", "4i", 0, 0.5, 0.1034], ["Ni", "4i", 0, 0.5, 0.3021], ["Zn", "2g", 0, 0, 0.2041], ["Zn", "2g", 0, 0, 0.4011]], "relaxed_in": "r²SCAN", "starting_structure": "a calculated one from the Alexandria database"}, "ground_state": {"method": "r²SCAN", "program": "our DFT code", "energy_above_hull_meV_per_atom": 16, "magnetic_order": "ferromagnetic", "kind_of_order_is_decided_in_this_method": false}, "notes_on_the_results": {"notes": ["Within 1.5 eV of the Fermi level the density of states, per eV and atom and averaged over about 0.1 eV, is highest (2.74) at −1.30 eV. Within 1.5 eV of the Fermi level it is lowest (0.32) at +0.75 eV.", "The remaining notes are on the crystal's structure and ground state.", "The magnetic order is undecided, since the lowest states are too close to rank with confidence."]}, "run_times": {"this_property": ["Our DFT code, r²SCAN single point with density of states (20 atoms, 300 k-points, 1,296-point k-mesh for the density of states, spin-polarised): 2.5 min on 16 vCPUs (Intel Xeon)."]}}